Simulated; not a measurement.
{"formula": "La2YAu", "space_group": "Imm2", "property": "plasma frequency and Fermi velocity", "method": {"name": "r²SCAN", "program": "The DFT code and BoltzTraP2 26.3.1", "known_error": "In our tests on 28 metals, its plasma frequencies missed the measured ones by 13% in the median and were mostly too high, most of all in the magnets Fe and FeSn, at 1.7 and 2.6 times the measured."}, "notes": ["BoltzTraP2 interpolated the bands from 290 irreducible k-points. The sums over the Fermi surface are at 300 K, without spin–orbit coupling. The plasma frequency is Drude's, unscreened. All electrons are taken to have one mean free path λ, which isn't calculated. Correlations that make electrons heavier are left out."], "structure": {"cell": {"a": 3.82, "b": 5.564, "c": 11.737}, "sites": [["La", "2a", 0, 0, 0], ["La", "2b", 0, 0.5, 0.2032], ["Y", "2a", 0, 0, 0.409], ["Au", "2b", 0, 0.5, 0.7193]], "relaxed_in": "r²SCAN", "starting_structure": "a calculated one from the Alexandria database"}, "values": {"plasma_frequency_eV": 2.88, "rms_fermi_velocity_1e5_m_per_s": 2.96, "resistivity_times_mean_free_path_1e-16_ohm_m2": 19.1, "lowest_plasma_frequency_eV": 2.63, "highest_plasma_frequency_eV": 3.07, "resistivity_times_mean_free_path_along_best_axis_1e-16_ohm_m2": 16.5, "resistivity_times_mean_free_path_along_worst_axis_1e-16_ohm_m2": 22.4}, "ground_state": {"method": "r²SCAN", "program": "dft", "energy_above_hull_meV_per_atom": 101, "magnetic_order": "none"}, "notes_on_the_results": {"notes": ["The plasma frequency is 3.07 eV along b, 2.93 along a and 2.63 along c, with a root mean square of 2.88. On their own k-mesh, these sums have 1.13 states per eV and atom at the Fermi level.", "The resistivity times λ is 16.5 × 10⁻¹⁶ Ω m² along b, 19.3 along a and 22.4 along c, with a harmonic mean of 19.1.", "The remaining notes are on the crystal's structure and ground state.", "The crystal's relaxation began in space group Cm with 4 atoms in the primitive cell, and ended within 0.03 Å of the higher symmetry of space group Imm2."]}, "run_times": {"this_property": ["r²SCAN single point with band energies, 3 runs (4 atoms, 360 k-points): from 28 s (bands at 110 k-points) to 59 s (bands at 320 k-points) on 4 vCPUs (Intel Xeon), summing to 2.2 min.", "BoltzTraP2, band interpolation and Boltzmann transport, 2 runs (4 atoms, 4 bands): 3 s (110 irreducible k-points) and 3 s (290 irreducible k-points) on 4 vCPUs (AMD EPYC).", "Together these used 9.3 vCPU-minutes."]}}